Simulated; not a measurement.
{"formula": "YNiSi3", "space_group": "Cmmm", "property": "surface energy and work function", "of": {"face": "(0 0 1)", "terminations": ["NiSi2, with YSi at 1.98 Å beneath it as cut", "YSi, with NiSi2 at 1.98 Å beneath it as cut"]}, "method": {"name": "r²SCAN on a slab", "program": "dft", "known_error": "In our r²SCAN tests, work functions were 0.2 eV too low on average and up to 0.7 (37 faces of 16 crystals), and five elements' mean surface energies within 21% of measurement; compounds' are untested."}, "notes": ["The slab has no spin, so any moment that Ni would take up at the face is left out.", "The surface stress is rough: in our test on one face of a metal, it went from 0.8 to 1.9 N/m with the mesh and the thickness.", "The cut breaks 19.5 Y–Si (2.97 to 3.09 Å), 9.7 Y–Ni (3.05 Å) and 4.9 Ni–Si (2.27 Å) bonds per nm², for the two new faces together.", "The slab's two sides differ, so its energy and stress are their means, and any pair of numbers is in the order of the terminations.", "The slab is bare and stoichiometric. A learned potential (PET-OMat) chose its cut and starting positions, from which r²SCAN relaxed it, with its middle held. A reconstruction may have been missed, and no other thickness was tried."], "structure": {"cell": {"a": 3.925, "b": 20.932, "c": 3.955}, "sites": [["Y", "4i", 0, 0.1687, 0], ["Ni", "4j", 0, 0.3902, 0.5], ["Si", "4i", 0, 0.4438, 0], ["Si", "4j", 0, 0.0562, 0.5], ["Si", "4j", 0, 0.2824, 0.5]], "relaxed_in": "r²SCAN", "starting_structure": "a calculated one from the Materials Project", "slab": {"atoms": 30, "thickness_A": 11.9, "surface_cell": {"a": 3.93, "b": 10.65, "gamma": 100.6}}}, "values": {"mean_surface_energy_J_per_m2": 1.77, "work_function_eV": [5.17, 3.69], "mean_tensile_surface_stress_averaged_over_directions_N_per_m": 1.5, "outer_atoms_move_out_from_slab_middle_A": [{"Ni": -0.12, "Si": {"least": -0.12, "greatest": 0.23}}, {"Y": 0.01, "Si": -0.01}]}, "ground_state": {"method": "r²SCAN", "program": "dft", "energy_above_hull_meV_per_atom": 0, "magnetic_order": "none"}, "run_times": {"this_property": ["The learned potential PET-OMat, first guess at the structure, which DFT may not use (10 atoms): 8 s on 4 vCPUs (AMD EPYC).", "The learned potential PET-OMat, screening and relaxations of candidate slabs, 3 runs (at most 112 atoms): from 30 s (1 face) to 3.9 min (14 faces) on 16 vCPUs, summing to 5.1 min.", "r²SCAN relaxation in a fixed cell, 3 runs (cell with vacuum): from 19 s (20 atoms, 49 k-points, 6 steps) to 60 s (40 atoms, 28 k-points, 5 steps) on 16 vCPUs (AMD EPYC), summing to 2.0 min.", "r²SCAN single point, 6 runs: from 24 s (20 atoms, 100 k-points, cell with vacuum) to 62 s (30 atoms, 84 k-points, cell with vacuum) on 16 vCPUs (AMD EPYC), summing to 3.8 min.", "Together these used 2.9 vCPU-hours.", "These runs were for 3 cuts of its faces together."]}}